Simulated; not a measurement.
{"material": "amorphous SiO₂/largely crystalline HfO₂ with an oxide layer of 50% Ca and 50% Zr", "family": "dipole layers between amorphous silica and largely crystalline hafnia", "design": {"dopant": "Zr", "codopant": "Ca", "share": 50}, "added_cations_1e14_per_cm2": {"Ca": 3.63, "Zr": 3.63}, "method": "Learned potentials made this structure. NEP89 quenched the two films, and PET-MAD relaxed them, and then, with every mass set to 25 u, melted the middle of the stack at 5000 K, held it at 3200 K for 4.5 ps, cooled it to 1400 K in 9 ps and then to 100 K, and relaxed it. r²SCAN at 500 eV (PAW, Γ point, dipole correction) then relaxed it for up to 12 steps, towards 0.12 eV/Å. Atoms tagged 0 stayed where the potentials put them, and those tagged 2 moved as one body. The undoped stacks' and crystalline oxides' values were calculated beforehand in the DFT code, with the same PAW files. A threshold shift is the vacuum step of a blank, which is the same stack with a layer of HfO₂, less this stack's.", "check_against_measurements": "This method missed its check: for six elements, differences between mean shifts were 0.32 V off, where 0.25 was allowed and predicting no change gives 0.44. That supports a large change's direction, and not its size. The other quantities are unchecked. No measured shift was compared for Ca. No measured shift was compared for Zr.", "limits": "There is no silicon channel, gate metal or fixed charge, and the layer was put at the interface by hand. The potentials have no explicit long-range electrostatics. PET-MAD's energies favour large dipoles more than r²SCAN's do, so it probably exaggerates differences between layers. The slab's free faces can set its gap. The melt's height is fixed by an assumed volume for each oxide, which the added thickness mostly repeats.", "note": "This is one small glass. Its step scatters from glass to glass by 0.6 to 1.2 V, depending on the layer, so only the mean of many is a prediction. A state's shares are as the DFT code divides it among the atoms, and another division would give other shares.", "zero_of_the_shifts": "The blank only adds HfO₂ to HfO₂, which should shift nothing, yet its vacuum step lies 0.26 ± 0.05 V from that of the stack with no layer, for an unknown cause. So the zero of these shifts is unsure by about that much, and those from the blank were mostly more negative than the measured ones.", "threshold_shift_of_all_cells_V": {"mean": -0.482, "standard_error": 0.075, "cells": 127, "mean_from_the_stack_with_no_layer": -0.213}, "r2SCAN": {"vacuum_step_hafnia_less_silica_eV": -0.708, "slab_gap_eV": 4.459, "highest_filled_state_shares": {"O": 0.95, "Si": 0.0, "Hf": 0.04, "Zr": 0.0, "Ca": 0.0}, "lowest_empty_state_shares": {"O": 0.39, "Si": 0.02, "Hf": 0.31, "Zr": 0.25, "Ca": 0.03}, "threshold_shift_V": -0.558, "largest_force_left_eV_per_angstrom": 0.081, "dopants": {"Ca": {"effective_coordination_number": 5.21, "oxygen_bond_angstrom": 2.39, "share_of_its_oxygens_on_Si": 0.57, "share_of_its_oxygens_on_Hf": 0.38}, "Zr": {"effective_coordination_number": 6.04, "oxygen_bond_angstrom": 2.122, "share_of_its_oxygens_on_Si": 0.25, "share_of_its_oxygens_on_Hf": 0.65}}, "Si_O_Si_bridges": 45, "oxygens_on_one_Si": 7, "O_O_bonds": 0}, "structure_from_the_learned_potentials": {"cell_angstrom": [10.5, 10.5, 29.0], "elements": "O O Si O O O O O O Si Si O Si Si Si O O O Si O O O Si O O O Si Si O O Si O O O Si O Si O O Si O O O O O Si O Si O Si Si O O Si Si Si O O O O O Si O O O O Si Si O O O O Hf O O Hf Hf O O Hf O O O Hf O O O O O O O O O Hf O O O Hf Hf O O Hf O Hf O O Hf O Hf O Hf O O O Hf O Hf Hf O O O O O Hf Hf O Hf Hf Hf Hf O O O O O O Hf O O O O Hf O O O O O Zr O O O Ca O Ca Ca O O O Ca Zr O Zr Zr O", "tags": "01111011100000101111101111100001011011100010001001100011011011101101010121122121111122211211222211222111122221212111122222112112111111221122222211111111111111111111", "positions_angstrom": [[4.499, 5.243, 8.111], [1.91, 2.662, 9.859], [5.823, 4.013, 12.005], [8.351, 6.971, 14.108], [3.864, 7.928, 12.066], [5.368, 9.921, 7.94], [7.043, 4.512, 12.954], [9.193, 0.318, 9.999], [8.183, 6.211, 11.237], [0.792, 3.009, 8.761], [7.914, 2.068, 6.487], [8.447, 5.785, 8.62], [2.76, 0.124, 5.746], [0.438, 2.083, 5.976], [8.631, 6.828, 9.84], [2.792, 8.955, 5.333], [0.952, 4.634, 11.438], [10.228, 7.126, 9.962], [0.365, 5.358, 12.758], [7.964, 8.365, 9.721], [1.569, 8.642, 10.865], [0.823, 3.657, 5.592], [4.986, 6.756, 11.942], [6.018, 1.179, 9.926], [9.516, 8.919, 11.753], [8.089, 2.229, 11.371], [0.738, 3.97, 15.319], [3.788, 9.513, 8.134], [1.086, 4.467, 8.042], [6.609, 2.054, 5.482], [2.963, 7.455, 6.164], [5.1, 6.587, 10.316], [4.731, 3.863, 5.856], [5.745, 2.364, 12.267], [4.668, 5.154, 9.698], [4.02, 1.155, 5.328], [2.243, 3.724, 11.056], [0.519, 6.96, 12.566], [4.635, 5.12, 12.53], [8.201, 5.135, 7.163], [9.337, 1.757, 5.734], [6.716, 5.608, 6.594], [0.029, 1.692, 11.947], [8.079, 3.522, 7.191], [2.84, 0.066, 7.366], [6.01, 0.874, 8.356], [5.801, 4.149, 10.374], [5.057, 2.26, 6.014], [9.622, 5.495, 6.393], [9.532, 1.77, 10.697], [6.708, 1.348, 11.366], [3.342, 8.028, 7.641], [1.396, 0.926, 5.286], [5.08, 5.308, 6.582], [3.067, 9.128, 11.228], [7.843, 6.042, 12.856], [7.493, 1.018, 7.677], [2.89, 10.395, 12.188], [0.304, 10.138, 18.197], [1.676, 6.366, 6.181], [3.251, 4.74, 10.315], [8.416, 9.579, 10.707], [9.882, 2.866, 9.568], [4.261, 6.503, 5.783], [3.671, 9.516, 9.77], [9.352, 4.931, 13.032], [0.707, 5.04, 6.53], [0.251, 7.892, 11.286], [0.707, 1.94, 7.558], [2.699, 2.937, 12.376], [5.08, 1.998, 7.627], [7.232, 10.28, 11.648], [9.109, 4.738, 22.175], [5.677, 10.236, 20.022], [7.375, 10.352, 18.079], [3.858, 2.152, 23.28], [7.358, 2.152, 23.282], [5.576, 2.326, 19.842], [5.606, 6.101, 23.655], [7.117, 1.015, 16.165], [2.138, 10.252, 20.004], [3.932, 10.345, 18.235], [5.618, 7.482, 19.718], [9.059, 8.969, 18.326], [0.354, 8.875, 21.899], [9.11, 3.296, 23.704], [3.857, 8.874, 21.896], [3.943, 4.97, 18.072], [9.004, 1.923, 16.395], [3.861, 6.152, 21.696], [7.363, 7.753, 17.842], [9.806, 4.436, 15.934], [7.352, 8.873, 21.897], [9.102, 9.987, 22.182], [7.355, 6.154, 21.696], [9.103, 0.852, 23.654], [2.175, 5.041, 20.004], [0.197, 6.33, 19.518], [5.605, 9.991, 22.185], [7.362, 3.624, 21.888], [2.106, 3.294, 23.698], [0.377, 1.14, 19.59], [7.46, 4.942, 17.862], [5.629, 3.727, 18.349], [9.015, 5.054, 20.062], [0.358, 6.155, 21.695], [5.61, 4.74, 22.173], [5.606, 0.856, 23.661], [0.354, 7.398, 23.285], [9.067, 10.293, 20.044], [3.856, 7.398, 23.285], [1.97, 7.503, 19.511], [9.101, 8.542, 23.709], [5.712, 4.954, 19.968], [9.152, 3.424, 17.811], [9.02, 7.578, 19.867], [7.402, 6.314, 19.536], [0.356, 2.151, 23.279], [2.105, 6.099, 23.651], [3.86, 3.623, 21.886], [2.106, 0.852, 23.652], [0.353, 0.904, 21.695], [9.169, 9.643, 16.238], [7.381, 1.16, 19.631], [7.352, 7.398, 23.286], [0.281, 4.718, 18.285], [2.234, 9.13, 18.256], [2.105, 9.986, 22.18], [5.654, 8.986, 18.3], [3.805, 6.44, 19.488], [6.361, 7.024, 12.688], [9.174, 2.289, 19.553], [2.111, 2.309, 19.848], [2.123, 10.27, 16.484], [3.863, 0.904, 21.698], [2.105, 8.541, 23.708], [3.852, 1.223, 19.688], [5.541, 10.095, 16.295], [7.353, 0.904, 21.698], [0.358, 3.624, 21.884], [5.603, 8.545, 23.714], [2.109, 4.738, 22.173], [9.106, 6.101, 23.653], [5.608, 3.298, 23.7], [3.89, 7.887, 17.917], [0.388, 10.451, 14.207], [3.844, 2.391, 17.898], [0.164, 0.567, 16.13], [0.615, 2.209, 17.761], [5.538, 2.282, 15.904], [3.094, 1.533, 14.627], [8.738, 9.338, 13.986], [2.094, 3.996, 16.202], [8.83, 2.724, 13.706], [8.77, 6.481, 16.238], [1.254, 4.946, 14.069], [0.52, 2.482, 14.668], [7.197, 2.428, 17.962], [3.598, 3.702, 14.355], [1.689, 1.141, 13.187], [10.363, 7.457, 17.747], [2.118, 3.761, 18.317], [3.975, 0.904, 16.308], [7.694, 0.848, 14.311]]}, "structure_after_r2SCAN": {"cell_angstrom": [10.5, 10.5, 29.0], "elements": "O O Si O O O O O O Si Si O Si Si Si O O O Si O O O Si O O O Si Si O O Si O O O Si O Si O O Si O O O O O Si O Si O Si Si O O Si Si Si O O O O O Si O O O O Si Si O O O O Hf O O Hf Hf O O Hf O O O Hf O O O O O O O O O Hf O O O Hf Hf O O Hf O Hf O O Hf O Hf O Hf O O O Hf O Hf Hf O O O O O Hf Hf O Hf Hf Hf Hf O O O O O O Hf O O O O Hf O O O O O Zr O O O Ca O Ca Ca O O O Ca Zr O Zr Zr O", "tags": "01111011100000101111101111100001011011100010001001100011011011101101010121122121111122211211222211222111122221212111122222112112111111221122222211111111111111111111", "positions_angstrom": [[4.499, 5.243, 8.111], [1.932, 2.661, 9.833], [5.86, 3.995, 11.973], [8.4, 6.96, 14.063], [3.885, 7.896, 12.049], [5.368, 9.921, 7.94], [7.078, 4.49, 12.923], [9.202, 0.317, 9.96], [8.195, 6.21, 11.211], [0.792, 3.009, 8.761], [7.914, 2.068, 6.487], [8.447, 5.785, 8.62], [2.76, 0.124, 5.746], [0.438, 2.083, 5.976], [8.64, 6.836, 9.821], [2.792, 8.955, 5.333], [0.97, 4.627, 11.389], [10.24, 7.132, 9.923], [0.391, 5.358, 12.707], [7.974, 8.365, 9.693], [1.599, 8.64, 10.84], [0.823, 3.657, 5.592], [5.018, 6.733, 11.933], [6.011, 1.169, 9.924], [9.543, 8.923, 11.703], [8.088, 2.216, 11.337], [0.796, 3.966, 15.244], [3.788, 9.513, 8.134], [1.086, 4.467, 8.042], [6.609, 2.054, 5.482], [2.963, 7.455, 6.164], [5.146, 6.575, 10.307], [4.731, 3.863, 5.856], [5.758, 2.355, 12.251], [4.694, 5.147, 9.694], [4.02, 1.155, 5.328], [2.269, 3.721, 11.031], [0.534, 6.96, 12.517], [4.676, 5.097, 12.498], [8.201, 5.135, 7.163], [9.337, 1.757, 5.734], [6.716, 5.608, 6.594], [0.038, 1.682, 11.91], [8.079, 3.522, 7.191], [2.84, 0.066, 7.366], [6.01, 0.874, 8.356], [5.832, 4.132, 10.342], [5.057, 2.26, 6.014], [9.622, 5.495, 6.393], [9.532, 1.764, 10.672], [6.713, 1.33, 11.362], [3.342, 8.028, 7.641], [1.396, 0.926, 5.286], [5.08, 5.308, 6.582], [3.1, 9.103, 11.218], [7.877, 6.021, 12.828], [7.493, 1.018, 7.677], [2.948, 10.378, 12.168], [0.358, 10.14, 18.121], [1.676, 6.366, 6.181], [3.275, 4.744, 10.305], [8.43, 9.58, 10.671], [9.882, 2.873, 9.555], [4.261, 6.503, 5.783], [3.695, 9.504, 9.763], [9.378, 4.925, 12.977], [0.707, 5.04, 6.53], [0.274, 7.896, 11.241], [0.707, 1.94, 7.558], [2.732, 2.937, 12.345], [5.08, 1.998, 7.627], [7.247, 10.262, 11.614], [9.166, 4.775, 22.089], [5.733, 10.261, 19.936], [7.432, 10.359, 17.999], [3.914, 2.188, 23.195], [7.414, 2.189, 23.197], [5.627, 2.349, 19.766], [5.664, 6.137, 23.57], [7.158, 1.002, 16.078], [2.196, 10.274, 19.915], [3.992, 10.342, 18.151], [5.675, 7.503, 19.643], [9.112, 8.979, 18.263], [0.41, 8.911, 21.813], [9.167, 3.333, 23.619], [3.914, 8.911, 21.81], [4.001, 4.978, 17.989], [9.049, 1.91, 16.307], [3.918, 6.189, 21.611], [7.423, 7.756, 17.772], [9.86, 4.421, 15.856], [7.409, 8.91, 21.812], [9.159, 10.023, 22.096], [7.412, 6.191, 21.611], [9.16, 0.889, 23.569], [2.233, 5.062, 19.91], [0.264, 6.333, 19.433], [5.662, 10.027, 22.099], [7.419, 3.66, 21.803], [2.163, 3.33, 23.613], [0.437, 1.151, 19.507], [7.526, 4.947, 17.777], [5.683, 3.736, 18.276], [9.069, 5.066, 19.972], [0.415, 6.191, 21.61], [5.667, 4.777, 22.088], [5.663, 0.892, 23.576], [0.411, 7.434, 23.199], [9.123, 10.314, 19.961], [3.913, 7.435, 23.199], [2.026, 7.518, 19.431], [9.158, 8.579, 23.624], [5.769, 4.98, 19.88], [9.197, 3.425, 17.725], [9.083, 7.594, 19.794], [7.461, 6.328, 19.458], [0.413, 2.188, 23.193], [2.162, 6.135, 23.566], [3.917, 3.659, 21.801], [2.163, 0.888, 23.566], [0.41, 0.94, 21.61], [9.219, 9.634, 16.17], [7.43, 1.174, 19.546], [7.409, 7.435, 23.2], [0.337, 4.711, 18.208], [2.287, 9.129, 18.18], [2.162, 10.022, 22.094], [5.71, 8.989, 18.23], [3.864, 6.449, 19.404], [6.388, 6.994, 12.688], [9.228, 2.293, 19.446], [2.166, 2.329, 19.764], [2.179, 10.254, 16.408], [3.92, 0.94, 21.612], [2.162, 8.578, 23.622], [3.907, 1.232, 19.602], [5.602, 10.08, 16.21], [7.41, 0.941, 21.613], [0.415, 3.66, 21.799], [5.66, 8.582, 23.628], [2.166, 4.774, 22.088], [9.163, 6.137, 23.568], [5.665, 3.335, 23.614], [3.951, 7.888, 17.844], [0.44, 10.437, 14.154], [3.906, 2.392, 17.81], [0.213, 0.56, 16.075], [0.677, 2.202, 17.671], [5.574, 2.261, 15.779], [3.127, 1.513, 14.568], [8.807, 9.314, 13.941], [2.153, 3.989, 16.122], [8.886, 2.711, 13.669], [8.822, 6.482, 16.193], [1.288, 4.955, 14.008], [0.577, 2.48, 14.599], [7.228, 2.428, 17.862], [3.694, 3.667, 14.329], [1.73, 1.134, 13.138], [10.417, 7.453, 17.675], [2.173, 3.762, 18.229], [4.025, 0.875, 16.234], [7.745, 0.824, 14.23]]}, "run_times": ["melt and quench of 2 cells with the learned potential PET-MAD, 64 runs (164 atoms): 1,963 to 5,732 s each on 4 vCPUs (AMD EPYC, Intel Xeon).", "r²SCAN relaxation, 127 runs (164 atoms): 104 to 916 s each on 16 vCPUs (AMD EPYC, Intel Xeon).", "HSE06 single point, 4 runs (164 atoms): 477 to 692 s each on 16 vCPUs (AMD EPYC, Intel Xeon)."]}